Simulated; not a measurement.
{"reaction": "GaH2I → GaH + HI", "what": "Reductive elimination of H–I from dihydridoiodogallium, in the gas", "about": "Each species is calculated as one uncharged molecule in vacuum, in its lowest form found, whatever its form in a real solid, liquid or vapour. Molecules are chosen to fill series, and some have never been made.", "series": ["Reductive elimination of H–I from MH2I, in the gas", "Reductive elimination of H–X from GaH2X, in the gas"], "method": {"program": "The DFT code, in Gaussian basis sets, with all electrons and scalar relativity (X2C).", "structures": "Shapes, conformers and spins were searched with the learned potential OrbMol-v2. The lowest few of each spin were then relaxed in PBE0-D3(BJ), which also gave the harmonic vibrations. That used x2c-TZVPPall on C and H, and the energies' basis on other atoms.", "energies": "Single points on those structures, each with a search for lower electronic states, in x2c-TZVPPall (quadruple zeta from K on) with added diffuse functions, and with no counterpoise correction. Open shells are unrestricted, and so is a singlet where that lowers it. Each species has the spin that is lowest in ωB97M-V, which is the main method. ωB97M(2) is a double hybrid.", "CCSD(T)": "On restricted Hartree–Fock orbitals, in x2c-TZVPPall, plus MP2's change on going to x2c-QZVPPall with added diffuse functions. Hf to Hg instead have cc-pwCVTZ-PP and cc-pwCVQZ-PP, with core potentials. The valence is correlated, with any shells just under it, and the rest is frozen. It isn't extrapolated to a complete basis.", "thermal_terms": "An ideal gas at 1 bar, of rigid rotors with PBE0-D3(BJ)'s unscaled harmonic vibrations. The entropy of modes under about 100 cm⁻¹ is damped by Grimme's formula. Only one conformer counts, so entropies and free energies of floppy molecules are rough. All the methods share these terms, and the spin–orbit shift.", "charges_and_bond_orders": "Intrinsic charges and spin populations come from the DFT code's own form of intrinsic atomic orbitals, and bond orders are Wiberg–Mayer indices in similar orbitals.", "spin_orbit_coupling": "Its shift is that of self-consistent two-component PBE0, in a triple-zeta basis with spin–orbit core potentials on heavy atoms. A light degenerate radical has its first-order lowering instead, and a free F, Cl or Br atom has its hydride's shift plus that lowering (an atom's from the DFT code's built-in PBE atom)."}, "check_against_measurements": "This reaction counts as unchecked, as the check had too few cases like it. On 16 measured enthalpies of reductive elimination (of H2, CH4, SiH4 or a halogen, mostly from groups 13 and 14), ωB97M-V is off by a mean of 11 kJ/mol (3.7%), and passes the marks that were set beforehand.", "check_of_the_search": "Of 139 random reactions that were searched again, with 2.5 times the effort and other random starts, 0 of 263 species and 2 of 32 saddles came out over 4 kJ/mol lower. The largest fall in a barrier was 41 kJ/mol (13%). The reaction enthalpies moved by a mean of 0.1 kJ/mol (0.04%). That leaves out 1 whose repeat hadn't ended.", "products_less_reactants": {"enthalpy_at_298_K_kJ_per_mol": {"ωB97M-V": 185.6, "PBE0-D3(BJ)": 198.9, "r²SCAN-D4": 209.8, "ωB97M(2)": 195.8, "CCSD(T)": 185.9}, "agreement": "The 5 values agree on its sign. They span 24 kJ/mol, or 13% of ωB97M-V's.", "its_parts_kJ_per_mol": {"ωB97M-V electronic energy": 193.9, "spin–orbit shift": 0.0, "PBE0-D3(BJ) zero-point energy": -13.0, "heating to 298 K": 4.8}, "PBE0-D3(BJ)_entropy_at_298_K_J_per_mol_K": 122, "ωB97M-V_Gibbs_energy_at_1_bar_kJ_per_mol": {"298 K": 149, "500 K": 124, "700 K": 100}, "D3(BJ)_dispersion's_part_of_PBE0's_value_kJ_per_mol": 3.8}, "barrier": {"path": "One step, in the reactant's spin, in which a hydrogen moves from the centre to the ligand, which leaves. No other mechanism was searched, and one may be faster.", "search": "It's the lowest found in 16 tries with the learned potential OrbMol-v2, refined in PBE0-D3(BJ). It was followed downhill to both sides in PBE0-D3(BJ) too.", "check_against_measurements": "This reaction counts as unchecked, as the check had too few cases like it. A check on 9 measured activation energies (of β-hydride elimination from alkyls of B, Al and Ga, and of the decay of SiH4, Si2H6 and GeH4) missed its marks, as only 5 gave a saddle in PBE0. With ωB97M-V added for such saddles, 9 of the same cases give one, and ωB97M-V is off by a mean of 10 kJ/mol (6.3%), and most on Si2H6, whose saddle lies under its products. Its changes between like molecules are 83% off, and too few are clear for a verdict.", "from_the_separate_reactants_to_the_saddle_without_tunnelling": {"enthalpy_at_298_K_kJ_per_mol": {"ωB97M-V": 202.9, "PBE0-D3(BJ)": 182.1, "r²SCAN-D4": 177.1, "ωB97M(2)": 208.7, "CCSD(T)": 192.4}, "agreement": "The 5 values agree on its sign. They span 32 kJ/mol, or 16% of ωB97M-V's.", "its_parts_kJ_per_mol": {"ωB97M-V electronic energy": 214.0, "spin–orbit shift": -1.1, "PBE0-D3(BJ) zero-point energy": -10.1, "heating to 298 K": 0.0}, "PBE0-D3(BJ)_entropy_at_298_K_J_per_mol_K": 10, "ωB97M-V_Gibbs_energy_at_1_bar_kJ_per_mol": {"298 K": 200, "500 K": 198, "700 K": 197}, "D3(BJ)_dispersion's_part_of_PBE0's_value_kJ_per_mol": -0.2}, "saddle_in_PBE0-D3(BJ)": {"imaginary_wavenumber_cm⁻¹": 398, "breaking": [{"bond": "Ga–H", "length_Å": 1.68, "order": 0.61}, {"bond": "Ga–I", "length_Å": 3.042, "order": 0.75}], "forming": [{"bond": "I–H", "length_Å": 1.938, "order": 0.36}], "moving_hydrogen's_intrinsic_charge_e": 0.01, "centre's_intrinsic_charge_e": 0.31, "atoms_Å": "Ga 0.000 0.000 0.000; H -0.787 -0.653 -1.210; H -0.029 -0.200 1.668; I -1.308 -1.518 2.288"}}, "rates": {"method": "Transition-state theory for this one path, with no tunnelling or recrossing. It's capped where the step or its reverse would outrun the collisions of hard spheres 5 Å across. It's the forward rate alone, in the high-pressure limit, so a small molecule at a reactor's pressure can be far slower, and a surface far faster. The rates aren't checked against measurements, and an error of 10 kJ/mol changes one 8-fold at 300 °C. The methods share their entropies, whose error can be tenfold too, and isn't in the spread.", "200 °C": {"log10_of_the_rate_per_s": {"ωB97M-V": -8.9, "PBE0-D3(BJ)": -6.6, "r²SCAN-D4": -7.0, "ωB97M(2)": -9.6, "CCSD(T)": -7.8}, "spread_across_methods_in_powers_of_ten": 2.9, "in_ωB97M-V": {"set_by": "the saddle", "ΔH_kJ_per_mol": 202, "log10_of_the_prefactor_of_exp(−ΔH/RT)_per_s": 13.4}}, "300 °C": {"log10_of_the_rate_per_s": {"ωB97M-V": -4.9, "PBE0-D3(BJ)": -3.0, "r²SCAN-D4": -3.0, "ωB97M(2)": -5.5, "CCSD(T)": -4.0}, "spread_across_methods_in_powers_of_ten": 2.5, "in_ωB97M-V": {"set_by": "the saddle", "ΔH_kJ_per_mol": 202, "log10_of_the_prefactor_of_exp(−ΔH/RT)_per_s": 13.5}}, "400 °C": {"log10_of_the_rate_per_s": {"ωB97M-V": -2.1, "PBE0-D3(BJ)": -0.5, "r²SCAN-D4": -0.2, "ωB97M(2)": -2.6, "CCSD(T)": -1.3}, "spread_across_methods_in_powers_of_ten": 2.4, "in_ωB97M-V": {"set_by": "the saddle", "ΔH_kJ_per_mol": 202, "log10_of_the_prefactor_of_exp(−ΔH/RT)_per_s": 13.5}}}, "species": [{"species": "GaH2I", "name": "dihydridoiodogallium", "formula": "H2GaI", "spin": "singlet", "starts_relaxed": {"by the learned potential": 16, "by DFT, until clearly higher": 3}, "in_PBE0-D3(BJ)": {"bonds_to_the_centre": [{"ligand": "H", "count": 2, "distances_Å": {"Ga–H": 1.543}, "bond_order": 0.92, "relaxed_force_constant_N_per_m": 238, "ligand's_intrinsic_charge_e": -0.14}, {"ligand": "I", "count": 1, "distances_Å": {"Ga–I": 2.487}, "bond_order": 1.17, "relaxed_force_constant_N_per_m": 162, "ligand's_intrinsic_charge_e": -0.17}], "angles_degrees": {"H–Ga–H": [129], "H–Ga–I": [116]}, "centre's_charge_e": {"intrinsic": 0.45, "Bader": 1.16}, "dipole_moment_D": 1.65, "highest_filled_level_eV": -7.46, "orbital_gap_eV": 5.47, "zero_point_energy_kJ_per_mol": 36.4, "entropy_at_298_K_J_per_mol_K": 284, "strongest_harmonic_infrared_bands_[cm⁻¹,km/mol]": [[247, 26], [599, 58], [727, 232], [2020, 88], [2033, 165]], "atoms_Å": "Ga 0.000 0.000 0.000; H -0.297 -0.222 -1.498; H 1.023 0.953 0.653; I -1.354 -1.364 1.578"}}, {"species": "GaH", "name": "gallium monohydride", "formula": "HGa", "spin": "singlet", "spins_tried": ["singlet", "triplet"], "starts_relaxed": {"by the learned potential": 14, "by DFT, until clearly higher": 2}, "in_PBE0-D3(BJ)": {"bonds_to_the_centre": [{"ligand": "H", "count": 1, "distances_Å": {"Ga–H": 1.674}, "bond_order": 0.96, "relaxed_force_constant_N_per_m": 145, "ligand's_intrinsic_charge_e": -0.2}], "centre's_charge_e": {"intrinsic": 0.2, "Bader": 0.51}, "dipole_moment_D": 0.47, "highest_filled_level_eV": -5.97, "orbital_gap_eV": 4.27, "zero_point_energy_kJ_per_mol": 9.4, "entropy_at_298_K_J_per_mol_K": 200, "strongest_harmonic_infrared_bands_[cm⁻¹,km/mol]": [[1572, 852]], "atoms_Å": "Ga 0.000 0.000 0.000; H -1.279 0.527 0.943"}}, {"species": "HI", "name": "hydrogen iodide", "formula": "HI", "smiles": "I", "spin": "singlet"}], "run_times": ["search over shapes, conformers and spins, with the learned potential OrbMol-v2, 3 runs (2 to 4 atoms): 10 to 16 s each on 4 vCPUs (AMD EPYC, Intel Xeon).", "PBE0-D3(BJ) relaxations and vibrations, in the DFT code, 3 runs (2 to 4 atoms): 9 to 125 s each on 4 vCPUs (AMD EPYC).", "single points in four functionals, with PBE0's charges and bond orders, in the DFT code, 4 runs (2 to 4 atoms): 8 to 67 s each on 4 vCPUs (AMD EPYC).", "PBE0 single points without and with spin–orbit coupling, in the DFT code, 4 runs (2 to 4 atoms): 3 to 9 s each on 4 vCPUs (AMD EPYC).", "CCSD(T) in a triple-zeta basis, and MP2 in a quadruple-zeta one, in the DFT code, 2 runs (4 atoms): 16 to 17 s each on 8 vCPUs (AMD EPYC).", "CCSD(T) in a triple-zeta basis, and MP2 in a quadruple-zeta one, in the DFT code, 2 runs (2 atoms): 3 to 5 s each on 4 vCPUs (AMD EPYC).", "search for the saddle point, with the learned potential OrbMol-v2 (4 atoms): 34 s on 4 vCPUs (AMD EPYC).", "PBE0-D3(BJ) saddle search and vibrations, in the DFT code (4 atoms): 124 s on 4 vCPUs (AMD EPYC)."]}